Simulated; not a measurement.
{"formula": "Ni3Fe4(PO4)6", "space_group": "P-1", "property": "electric field gradients and quadrupole couplings", "method": {"name": "r²SCAN+U (U = 2.4 eV on Ni and 2.5 eV on Fe)", "program": "our DFT code", "known_error": "In our tests on 74 crystals, none a known magnet or with a U, 83 quadrupole couplings lay typically 10% from the measured ones, but small ones can be far off, and in four salts with nearly degenerate d orbitals Fe's Mössbauer splittings were mostly 1.6 to 3 times too large."}, "notes": ["The gradients are for atoms at rest. Vzz is the tensor's principal value of largest size. A coupling is the size of eQVzz/h, for the isotope's tabulated quadrupole moment Q (Stone, IAEA, INDC(NDS)-0833, 2021). A site's number counts its element's sites in the structure's order.", "The gradients are those of the magnetic state, whose order, uneven filling of the orbitals or slight distortion can give a site a gradient or an asymmetry that the structure's symmetry forbids. Where it makes a site's atoms differ, the largest is given. An NQR line leaves out the hyperfine field of that order, which would split it.", "The remaining notes are on the crystal's structure and ground state.", "In our tests on oxides, the gap in r²SCAN with a U missed measured ones by 0.5 eV on average, and was about as often too wide as too narrow.", "r²SCAN+U can choose the wrong magnetic order, or give one to a crystal that really has none."], "caution": "Some of these results are doubtful; see the notes after them.", "values": {"sites": {"Ni1": {"Vzz_1e21_V_per_m2": -4.43, "asymmetry": 0.42, "isotope": "61Ni", "quadrupole_coupling_size_MHz": 17.3, "highest_NQR_line_MHz": 8.92}, "Ni2": {"Vzz_1e21_V_per_m2": 6.63, "asymmetry": 0.24, "isotope": "61Ni", "quadrupole_coupling_size_MHz": 26.0, "highest_NQR_line_MHz": 13.1}, "Fe1": {"Vzz_1e21_V_per_m2": -3.34, "asymmetry": 0.09}, "Fe2": {"Vzz_1e21_V_per_m2": -4.42, "asymmetry": 0.93}, "P1": {"Vzz_1e21_V_per_m2": -2.98, "asymmetry": 0.11}, "P2": {"Vzz_1e21_V_per_m2": -1.51, "asymmetry": 0.6}, "P3": {"Vzz_1e21_V_per_m2": -0.94, "asymmetry": 0.97}, "O1": {"Vzz_1e21_V_per_m2": 9.29, "asymmetry": 0.72, "Vzz_axis": "towards a neighbouring P", "isotope": "17O", "quadrupole_coupling_size_MHz": 5.75, "highest_NQR_line_MHz": 1.59}, "O2": {"Vzz_1e21_V_per_m2": 9.01, "asymmetry": 0.86, "Vzz_axis": "towards a neighbouring P", "isotope": "17O", "quadrupole_coupling_size_MHz": 5.58, "highest_NQR_line_MHz": 1.51}, "O3": {"Vzz_1e21_V_per_m2": 10.0, "asymmetry": 0.19, "Vzz_axis": "towards a neighbouring P", "isotope": "17O", "quadrupole_coupling_size_MHz": 6.21, "highest_NQR_line_MHz": 1.85}, "O4": {"Vzz_1e21_V_per_m2": 9.07, "asymmetry": 0.81, "Vzz_axis": "towards a neighbouring P", "isotope": "17O", "quadrupole_coupling_size_MHz": 5.61, "highest_NQR_line_MHz": 1.53}, "O5": {"Vzz_1e21_V_per_m2": 10.1, "asymmetry": 0.23, "Vzz_axis": "towards a neighbouring P", "isotope": "17O", "quadrupole_coupling_size_MHz": 6.23, "highest_NQR_line_MHz": 1.85}, "O6": {"Vzz_1e21_V_per_m2": 8.74, "asymmetry": 0.93, "Vzz_axis": "towards a neighbouring P", "isotope": "17O", "quadrupole_coupling_size_MHz": 5.41, "highest_NQR_line_MHz": 1.45}, "O7": {"Vzz_1e21_V_per_m2": 10.1, "asymmetry": 0.03, "Vzz_axis": "towards a neighbouring P", "isotope": "17O", "quadrupole_coupling_size_MHz": 6.28, "highest_NQR_line_MHz": 1.88}, "O8": {"Vzz_1e21_V_per_m2": -9.16, "asymmetry": 0.86, "Vzz_axis": "at 87° to its shortest bond (to P)", "isotope": "17O", "quadrupole_coupling_size_MHz": 5.67, "highest_NQR_line_MHz": 1.54}, "O9": {"Vzz_1e21_V_per_m2": 9.9, "asymmetry": 0.75, "Vzz_axis": "towards a neighbouring P", "isotope": "17O", "quadrupole_coupling_size_MHz": 6.13, "highest_NQR_line_MHz": 1.69}, "O10": {"Vzz_1e21_V_per_m2": 9.35, "asymmetry": 0.82, "Vzz_axis": "towards a neighbouring P", "isotope": "17O", "quadrupole_coupling_size_MHz": 5.79, "highest_NQR_line_MHz": 1.58}, "O11": {"Vzz_1e21_V_per_m2": 10.0, "asymmetry": 0.12, "Vzz_axis": "towards a neighbouring P", "isotope": "17O", "quadrupole_coupling_size_MHz": 6.21, "highest_NQR_line_MHz": 1.86}, "O12": {"Vzz_1e21_V_per_m2": 9.58, "asymmetry": 0.81, "Vzz_axis": "towards a neighbouring P", "isotope": "17O", "quadrupole_coupling_size_MHz": 5.93, "highest_NQR_line_MHz": 1.62}}}, "structure": {"cell": {"a": 6.327, "b": 7.929, "c": 9.201, "alpha": 104.43, "beta": 108.68, "gamma": 101.24}, "sites": [["Ni", "1a", 0, 0, 0], ["Ni", "2i", 0.2663, 0.8023, 0.2738], ["Fe", "2i", 0.0489, 0.7252, 0.5256], ["Fe", "2i", 0.3902, 0.4521, 0.1202], ["P", "2i", 0.0909, 0.5951, 0.8342], ["P", "2i", 0.2355, 0.1458, 0.7758], ["P", "2i", 0.3974, 0.2254, 0.375], ["O", "2i", 0.022, 0.1907, 0.6692], ["O", "2i", 0.0614, 0.552, 0.6534], ["O", "2i", 0.1177, 0.7876, 0.9246], ["O", "2i", 0.1269, 0.5331, 0.1624], ["O", "2i", 0.2138, 0.9467, 0.7096], ["O", "2i", 0.2347, 0.1939, 0.9508], ["O", "2i", 0.2468, 0.2697, 0.4695], ["O", "2i", 0.2733, 0.0395, 0.2367], ["O", "2i", 0.3066, 0.5338, 0.914], ["O", "2i", 0.3684, 0.7736, 0.5002], ["O", "2i", 0.4541, 0.3695, 0.2982], ["O", "2i", 0.4631, 0.2628, 0.778]], "relaxed_in": "r²SCAN+U (U = 2.4 eV on Ni and 2.5 eV on Fe)", "starting_structure": "a measured one from the Crystallography Open Database"}, "ground_state": {"method": "r²SCAN+U", "program": "our DFT code", "energy_above_hull_meV_per_atom": 0, "magnetic_order": "antiferromagnetic"}, "notes_on_the_results": {"notes": ["By Löwdin's projections, O3's p orbital along the axis of Vzz holds 1.58 electrons, and the two across it 1.79 each on average; O5's p orbital along the axis of Vzz holds 1.57 electrons, and the two across it 1.79 each on average; O7's p orbital along the axis of Vzz holds 1.58 electrons, and the two across it 1.79 each on average. These counts move charge from anions to cations, so they compare only between sites with like neighbours, and to about 0.03 electron. In our tests such counts followed large changes of a gradient, but not always those of about 10%.", "The gradient at Ni1 and Ni2 is less sure than the known error says. In our repeats of gradients over 0.3 × 10²¹ V/m² that passed our other checks, our DFT code's and VASP's sizes differed by over a quarter at 17 of 48 sites of Ni and 12 of 44 of Ir, against 4% of all others.", "Where the asymmetry is near 1, Vzz's sign and axis say little."]}, "run_times": {"this_property": ["Our DFT code, r²SCAN+U single point with electric field gradients (74 atoms, 48 k-points, spin-polarised): 4.7 min on 16 vCPUs (AMD EPYC).", "Our DFT code, r²SCAN+U single point (74 atoms, 48 k-points, spin-polarised): 9.1 min on 16 vCPUs (AMD EPYC).", "Together these used 3.7 vCPU-hours."]}}